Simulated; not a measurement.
{"formula": "C4H18Cl6Hg3N2O2S2", "space_group": "P-1", "property": "orbital make-up of the electronic states", "method": {"name": "r²SCAN+rVV10, with Löwdin's projections of the states", "program": "our DFT code", "known_error": "In our tests on 61 crystals, our DFT code and VASP agreed within 0.05 eV on a centre and 1 point on a share nine times in ten, but another choice of orbitals often changes a share by 10 to 60% of itself, and typically moves a centre by 0.1 eV, or by 0.3 for an early metal's d and 0.7 for a metal's p."}, "notes": ["Our DFT code projects the states on free atoms' orbitals, made orthogonal by Löwdin's method, and our own script averages over energy, so counts and shares are approximate.", "A shell's centre is the mean energy of the middle 80% of its filled states, over all its element's atoms, and its marks are the means around their 10% and 90% points. Its count includes its share of the bonds, so a formally empty shell has one too.", "What a shell has below the lowest energy that is counted, as in the 2s bands of N, O and F, is left out, so its count can be short.", "Energies are from the valence-band top, and states are counted down to −12 eV, or −17 for Hg 5d. A shell may have gaps between its marks, so its centre is a mean and needn't be a level. Weight in a distant band can pull a mark far out, and the centre too.", "The shares of the highest filled and the lowest empty state are means over any states that are degenerate with them. Those within 0.3 eV can differ, since a flatter band nearby can outweigh that state.", "These states are calculated without spin–orbit coupling, which would split Hg 5d.", "The remaining notes are on the crystal's structure and ground state.", "The gap in r²SCAN+rVV10 is typically 20 to 30% too narrow, by our tests."], "caution": "Some of these results are doubtful; see the notes after them.", "values": {"filled_shells": {"N 2p": {"electrons_per_atom": 3.8, "centre_eV": -7.31, "lower_mark_eV": -8.7, "upper_mark_eV": -4.0}, "H 1s": {"electrons_per_atom": 0.5, "centre_eV": -5.97, "lower_mark_eV": -9.2, "upper_mark_eV": -2.9}, "Hg 5d": {"electrons_per_atom": 9.9, "centre_eV": -5.41, "lower_mark_eV": -6.2, "upper_mark_eV": -4.0}, "C 2p": {"electrons_per_atom": 2.9, "centre_eV": -5.04, "lower_mark_eV": -8.3, "upper_mark_eV": -2.7}, "O 2p": {"electrons_per_atom": 5.0, "centre_eV": -3.91, "lower_mark_eV": -7.3, "upper_mark_eV": -1.5}, "S 3p": {"electrons_per_atom": 4.3, "centre_eV": -2.66, "lower_mark_eV": -6.6, "upper_mark_eV": -0.3}, "Cl 3p": {"electrons_per_atom": 5.7, "centre_eV": -1.37, "lower_mark_eV": -3.6, "upper_mark_eV": -0.4}}, "shares_within_0.3_eV_of_the_valence_band_top_percent": {"Cl 3p": 58, "S 3p": 23, "Hg 5d": 10, "C 2p": 1, "H 1s": 1, "O 2p": 1, "N 2p": 1, "the rest": 5}, "shares_within_0.3_eV_of_the_conduction_band_bottom_percent": {"S 3p": 17, "Cl 3p": 15, "H 1s": 4, "Hg 5d": 2, "C 2p": 1, "N 2p": 1, "the rest": 60}, "shares_of_the_highest_filled_state_percent": {"Cl 3p": 52, "S 3p": 28, "Hg 5d": 9, "C 2p": 2, "H 1s": 2, "N 2p": 1, "the rest": 5}, "shares_of_the_lowest_empty_state_percent": {"S 3p": 17, "Cl 3p": 12, "H 1s": 6, "Hg 5d": 3, "C 2p": 1, "N 2p": 1, "the rest": 60}}, "structure": {"cell": {"a": 6.81, "b": 8.608, "c": 8.865, "alpha": 110.48, "beta": 102.06, "gamma": 99.38}, "sites": [["N", "2i", 0.1586, 0.6995, 0.462], ["H", "2i", -0.009, 0.6675, 0.1094], ["H", "2i", 0.0222, 0.668, 0.4928], ["H", "2i", 0.1305, 0.9387, 0.4697], ["H", "2i", 0.1701, 0.3378, 0.7591], ["H", "2i", 0.1865, 0.5883, 0.3883], ["H", "2i", 0.2714, 0.3005, 0.3974], ["H", "2i", 0.2871, 0.8487, 0.3459], ["H", "2i", 0.2822, 0.7547, 0.5704], ["H", "2i", 0.3453, 0.4162, 0.5861], ["Hg", "1a", 0, 0, 0], ["Hg", "2i", 0.5024, 0.2509, 0.0009], ["C", "2i", 0.045, 0.2563, 0.7778], ["C", "2i", 0.1431, 0.8206, 0.3773], ["O", "2i", 0.2314, 0.3844, 0.4843], ["S", "2i", 0.1571, 0.0879, 0.811], ["Cl", "2i", 0.1348, 0.6812, 0.849], ["Cl", "2i", 0.4098, 0.1058, 0.2443], ["Cl", "2i", 0.4135, 0.5477, 0.1905]], "relaxed_in": "r²SCAN+rVV10", "starting_structure": "a measured one from the Crystallography Open Database"}, "ground_state": {"method": "r²SCAN+rVV10", "program": "our DFT code", "energy_above_hull_meV_per_atom": 63, "magnetic_order": "none"}, "notes_on_the_results": {"notes": ["The rest of the states lies in shells that aren't named, such as most elements' outer s, or in no orbital, as between the atoms. At the conduction-band bottom it is so large that the named shells are a poor description. Most metals' empty p shells aren't projected on, so their neighbours' counts and shares take in part of that weight."]}, "run_times": {"this_property": ["Our DFT code, r²SCAN+rVV10 single point with density of states (37 atoms, 4×4×4 k-mesh, 441-point k-mesh for the density of states): 83 s on 16 vCPUs (AMD EPYC)."]}}